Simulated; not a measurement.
{"formula": "MgO", "space_group": "Fm-3m", "property": "a U for most anions' p and metals' d shells, and the gap", "method": {"name": "ACBN0, starting from the crystal as relaxed in r²SCAN", "program": "Octopus 16.4; Quantum ESPRESSO 7.5", "run_in": "PBEsol+U by ACBN0", "as_run": ["Octopus calculated a U, less its J, for each shell below, from its own orbitals and occupations by ACBN0, self-consistently in PBEsol, without spin or spin–orbit coupling and with no atom moved."], "by_quantity": ["band gap: PBEsol with ACBN0's U's"], "in_general": "ACBN0 gives most anions' p shells and most metals' filled or filling d shells a U, from their Hartree–Fock energy, self-consistently in PBEsol without spin–orbit coupling. Its orbitals aren't orthogonalised, which can change gaps by 1 eV. A magnet starts from its ground state's order, and its orbitals' states aren't searched. On 67 crystals, four magnetic, our tests missed measured gaps by 0.5 eV on average, and by up to 2.4. Octopus calculates the U's and the bands, and Quantum ESPRESSO checks the gap with the same U's. Our own scripts read the gaps from them."}, "notes": ["Octopus calculated a U, less its J, for each shell below, from its own orbitals and occupations by ACBN0, self-consistently in PBEsol, without spin or spin–orbit coupling and with no atom moved.", "Hubbard U: O 2p 10.15 eV. No other shell gets one. A state counts towards a U by its share on that shell, so the U is smaller, often by half, where the shell's band mixes with another.", "The band edges were sought on the k-mesh, and at the ground state's own edges and nearest valleys."], "values": {"band_gap_by_ACBN0_in_eV": 8.28, "mean_U_of_the_most_electronegative_anion's_p_shell_by_ACBN0_in_eV": 10.2}, "structure": {"cell": {"a": 4.204}, "sites": [["Mg", "4a", 0, 0, 0], ["O", "4b", 0.5, 0.5, 0.5]], "relaxed_in": "r²SCAN", "starting_structure": "a measured one from the Crystallography Open Database"}, "notes_on_the_results": {"notes": ["Band gap: those U's give 8.28 eV (Quantum ESPRESSO, which checks it, gives 8.33 eV). It is direct. In plain PBEsol, on the same structure, the gap is 4.72 eV."]}, "run_times": {"this_calculation": ["Octopus, PBEsol ACBN0 self-consistent DFT+U ground state with a second run without U (2 atoms, 6×6×6 k-mesh, 18×18×18 real-space grid): 50 s on 16 vCPUs (AMD EPYC)."]}}